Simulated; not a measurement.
{"material": "amorphous Si₈₅H₈C₇ at 2.114 g/cm³", "family": "covalent amorphous films", "design": {"base": "Si", "second": "C", "second_percent": 7, "third": "H", "third_percent": 8, "fourth": null, "fourth_percent": 0, "packing": 91}, "nominal_atomic_percent": {"C": 7.0, "H": 8.0, "Si": 85.0}, "method": "One cell of this glass, which learned potentials quenched from the melt and DFT then relaxed. One cell's values scatter about the glass's. Springs hindered gas molecules from forming while it was hot, and where there is Si they also hinder any O from bonding to C or H. The density is an input. So fast a quench leaves far more dangling bonds than a real film has, and the composition may really crystallise or unmix. VASP then calculated the cells in r²SCAN+rVV10 at one k-point, without spin. A cell counts as relaxed if no force is over 0.15 eV/Å. A learned potential proposes how the ions follow a strain or a field, and directions in which it slides are pinned. That can leave one cell's modulus a fifth too high. The moduli are Voigt's averages, an upper bound. Neighbours are counted within 0.4 Å of the sum of their covalent radii but not across four-membered rings, and their means are over the atoms other than hydrogen. The mean bond length averages each kind of bond's median, and leaves out bonds to hydrogen. The formation energy is from the elements' crystals and molecules, whose runs had their own cutoff and k-meshes, with no correction. The electrons' responses are plain r²SCAN's. The spectrum is of independent electrons on a finer mesh, with the empty bands raised by HSE06's shift. The index is at 633 nm, from ε∞ in a finite field, with that spectrum's dispersion. A defect's absorption can pull a cell's index below √ε∞.", "check_against_measurements": {"summary": "Against measurements on deposited films, at their measured densities, this method's mean error, and its root-mean-square error in a change, were: Young's modulus 15% high and 31% (9 cases, and 4 with no value); index 31% high and 76% (10 cases, and 7 with no value); dielectric constant κ 4% low and 23% (13 cases, and 1 with no value). Over amorphous materials of all sorts, they were 1% high and 2% for 50 bond lengths, and 1% high and 13% for 53 coordination numbers. The index did no better than predicting no change. No formation energy or thermal conductivity was compared.", "properties": {"Young's modulus": {"bar": "missed, with an error in a change of 31%, against a bar of 22% and 143% for predicting no change", "least_change_taken_as_resolved": "37%"}, "dielectric constant κ": {"bar": "missed, with an error in a change of 23%, against a bar of 15% and 40% for predicting no change", "least_change_taken_as_resolved": "27%"}, "mean bond length": {"bar": "missed, with an error in a change of 2.7% among films, against a bar of 2% and 22% for predicting no change", "least_change_taken_as_resolved": "4%"}, "mean coordination number": {"bar": "missed, with an error in a change of 13% (15% among films), against a bar of 10% and 69% for predicting no change", "least_change_taken_as_resolved": "17%"}}, "failed": {"refractive index": "an error in a change of 76%, against a bar of 3.5% and 18% for predicting no change"}}, "atoms_in_the_cell": {"C": 7, "H": 8, "Si": 88}, "density_g_per_cm3": 2.114, "youngs_modulus_gpa": 100.417, "mean_coordination": 3.979, "mean_bond_length_angstrom": 2.313, "formation_energy_ev_per_atom": 0.289, "pressure_gpa": -2.478, "bulk_modulus_gpa": 58.497, "shear_modulus_gpa": 41.361, "failures": [], "structure_from_the_learned_potential": {"cubic_cell_side_angstrom": 12.628, "positions_angstrom": {"C": [[10.658, 0.087, 1.001], [9.883, 12.051, 8.59], [9.527, 9.832, 0.047], [12.599, 9.655, 0.992], [8.706, 12.485, 11.386], [11.641, 11.584, 11.194], [11.214, 1.196, 0.429]], "H": [[8.647, 6.118, 3.489], [2.877, 8.415, 5.893], [0.854, 7.121, 5.761], [0.987, 11.889, 2.348], [3.582, 6.462, 6.059], [10.431, 9.104, 2.489], [2.107, 4.903, 6.734], [1.263, 1.577, 1.131]], "Si": [[8.772, 6.943, 10.988], [0.339, 0.228, 7.599], [2.231, 6.616, 12.563], [8.32, 2.616, 0.802], [10.861, 6.519, 1.272], [8.682, 9.139, 7.624], [2.515, 11.453, 11.608], [6.96, 1.548, 9.599], [4.877, 4.216, 7.816], [4.054, 11.223, 4.844], [10.881, 10.762, 9.667], [0.09, 3.062, 4.496], [3.387, 8.963, 2.644], [9.992, 2.886, 6.912], [3.417, 0.791, 5.482], [9.642, 11.221, 6.902], [12.063, 10.903, 6.542], [5.604, 7.859, 2.83], [9.363, 9.224, 10.873], [4.997, 0.634, 2.068], [10.509, 2.458, 10.078], [7.118, 12.014, 12.275], [12.183, 9.331, 8.318], [5.603, 8.681, 9.318], [8.276, 12.189, 9.564], [8.617, 1.753, 11.251], [8.911, 3.181, 4.854], [8.442, 6.361, 0.612], [1.516, 4.48, 0.814], [1.295, 8.246, 1.445], [8.921, 4.173, 8.559], [5.352, 5.472, 2.31], [8.343, 11.818, 3.284], [4.82, 10.967, 2.64], [3.838, 0.726, 12.622], [7.861, 12.264, 5.511], [1.226, 1.957, 10.682], [1.317, 4.143, 9.682], [3.917, 4.289, 3.777], [2.593, 9.429, 4.837], [4.802, 2.029, 4.04], [1.369, 1.814, 6.147], [10.574, 12.431, 2.819], [1.201, 3.9, 7.357], [6.008, 2.157, 7.552], [12.508, 10.9, 2.537], [4.561, 5.373, 5.785], [4.017, 12.016, 9.183], [4.537, 6.496, 0.355], [6.946, 4.529, 0.715], [0.406, 10.423, 11.902], [1.864, 0.066, 9.549], [10.683, 2.82, 1.227], [11.864, 0.883, 11.334], [10.09, 11.573, 12.283], [1.31, 8.913, 9.928], [2.014, 6.532, 10.224], [10.814, 1.046, 8.234], [6.975, 9.931, 2.736], [6.963, 1.906, 5.346], [1.496, 4.545, 3.151], [0.295, 9.852, 4.632], [10.681, 6.372, 5.94], [3.691, 4.814, 9.822], [2.131, 2.293, 0.138], [5.382, 0.342, 10.886], [10.18, 5.894, 9.484], [10.726, 2.201, 3.497], [11.723, 4.445, 10.479], [10.514, 7.624, 7.921], [5.475, 5.095, 11.421], [6.928, 5.346, 8.124], [10.838, 8.894, 1.059], [6.662, 6.475, 6.016], [11.781, 4.292, 6.306], [3.536, 9.87, 9.949], [0.18, 6.606, 2.835], [4.86, 0.139, 7.222], [8.643, 5.64, 4.904], [6.521, 7.854, 0.65], [12.367, 7.571, 4.868], [7.565, 9.956, 9.565], [6.605, 6.64, 10.041], [11.825, 4.647, 0.198], [7.663, 9.882, 0.472], [7.289, 0.632, 1.658], [5.996, 10.966, 6.16], [6.449, 8.721, 7.001]]}}, "structure_relaxed_by_dft": {"cubic_cell_side_angstrom": 12.628, "positions_angstrom": {"C": [[10.635, 0.095, 0.981], [9.854, 12.054, 8.591], [9.519, 9.829, 0.044], [12.589, 9.654, 0.999], [8.695, 12.477, 11.397], [11.631, 11.581, 11.174], [11.167, 1.21, 0.386]], "H": [[8.663, 6.055, 3.453], [2.848, 8.448, 5.881], [0.857, 7.164, 5.821], [1.01, 11.901, 2.353], [3.672, 6.491, 6.073], [10.376, 9.113, 2.51], [2.149, 4.893, 6.737], [1.193, 1.597, 1.185]], "Si": [[8.787, 6.931, 10.971], [0.334, 0.228, 7.613], [2.23, 6.622, 12.519], [8.295, 2.633, 0.811], [10.846, 6.538, 1.272], [8.689, 9.15, 7.612], [2.496, 11.435, 11.629], [6.93, 1.528, 9.637], [4.857, 4.184, 7.853], [4.064, 11.245, 4.833], [10.869, 10.755, 9.65], [0.11, 3.046, 4.48], [3.387, 8.987, 2.603], [10.048, 2.874, 6.896], [3.454, 0.798, 5.56], [9.627, 11.227, 6.89], [12.047, 10.926, 6.527], [5.616, 7.876, 2.757], [9.34, 9.223, 10.861], [4.968, 0.667, 2.087], [10.381, 2.594, 10.023], [7.104, 12.005, 12.3], [12.208, 9.363, 8.303], [5.603, 8.635, 9.307], [8.25, 12.171, 9.582], [8.6, 1.745, 11.269], [8.952, 3.13, 4.843], [8.419, 6.364, 0.611], [1.519, 4.496, 0.796], [1.311, 8.237, 1.431], [9.046, 4.192, 8.555], [5.336, 5.503, 2.299], [8.313, 11.855, 3.292], [4.805, 10.992, 2.626], [3.795, 0.763, 0.024], [7.842, 12.26, 5.519], [1.195, 1.91, 10.65], [1.316, 4.101, 9.688], [3.928, 4.3, 3.797], [2.594, 9.447, 4.802], [4.802, 2.032, 4.075], [1.395, 1.812, 6.17], [10.557, 12.426, 2.797], [1.229, 3.896, 7.363], [6.037, 2.169, 7.576], [12.528, 10.906, 2.527], [4.606, 5.353, 5.815], [4.043, 12.029, 9.205], [4.555, 6.506, 0.281], [6.933, 4.535, 0.727], [0.402, 10.42, 11.896], [1.853, 12.623, 9.563], [10.668, 2.83, 1.226], [11.878, 0.861, 11.322], [10.082, 11.567, 12.273], [1.297, 8.958, 9.959], [1.926, 6.559, 10.181], [10.816, 1.037, 8.267], [6.983, 9.964, 2.73], [6.981, 1.902, 5.382], [1.515, 4.547, 3.145], [0.277, 9.871, 4.627], [10.706, 6.371, 5.929], [3.635, 4.779, 9.837], [2.031, 2.283, 0.145], [5.352, 0.359, 10.933], [10.256, 5.962, 9.465], [10.761, 2.172, 3.487], [11.748, 4.466, 10.495], [10.546, 7.665, 7.894], [5.467, 5.018, 11.401], [6.96, 5.26, 8.16], [10.815, 8.898, 1.083], [6.742, 6.377, 6.056], [11.823, 4.29, 6.288], [3.541, 9.88, 9.938], [0.196, 6.622, 2.842], [4.934, 0.122, 7.263], [8.694, 5.588, 4.874], [6.495, 7.874, 0.602], [12.396, 7.585, 4.877], [7.556, 9.94, 9.567], [6.618, 6.59, 10.051], [11.82, 4.669, 0.217], [7.65, 9.876, 0.472], [7.262, 0.655, 1.662], [5.995, 10.924, 6.157], [6.472, 8.661, 6.982]]}}, "run_times": ["melt and quenches on learned NEPs in LAMMPS, and an anneal on PET-MAD-S 1.6, 6 runs (103 to 108 atoms): 2,089 to 2,813 s each on 4 vCPUs (Intel Xeon).", "r²SCAN+rVV10 relaxation in VASP, 6 runs (103 to 108 atoms): 333 to 1,816 s each on 16 vCPUs (AMD EPYC, Intel Xeon).", "a step, with no result, 4 runs: 78 to 116 s each on 16 vCPUs (AMD EPYC, Intel Xeon).", "r²SCAN+rVV10 elastic constants in VASP, 6 runs (103 to 108 atoms): 717 to 2,361 s each on 16 vCPUs (AMD EPYC, Intel Xeon).", "HSE06 levels in VASP, 4 runs (103 to 108 atoms): 103 to 810 s each on 16 vCPUs (AMD EPYC, Intel Xeon).", "r²SCAN optical spectrum in VASP, 4 runs (103 to 108 atoms): 475 to 1,190 s each on 16 vCPUs (AMD EPYC, Intel Xeon)."]}